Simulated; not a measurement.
{"formula": "LaRhPd2Ga4", "space_group": "R-3m", "property": "Bader charges", "method": {"name": "r²SCAN, with Bader's analysis of the density", "program": "our DFT code", "known_error": "In our tests on over 100 crystals, our DFT code's and VASP's mean charges of an element differed by 0.01 e in the median, and by about 0.3 e at most, in perchlorates, where our DFT code's match a calculation with all the electrons."}, "notes": ["Sites are numbered by element in the order of the structure's list, and are given only where an element's atoms differ by 0.05 e or more.", "A Bader charge is not an oxidation state: in a salt it's usually smaller, and in an alloy it also counts how the atoms share the space.", "Our own script averages the atoms' charges, and gives any maximum of the density on a bond between two like atoms of a non-metal or metalloid to those atoms.", "Electrons between the atoms, as in an electride, count as an atom's unless the density has a maximum there."], "structure": {"cell": {"a": 4.254, "c": 27.322}, "sites": [["La", "3a", 0, 0, 0], ["Rh", "3b", 0, 0, 0.5], ["Pd", "6c", 0, 0, 0.2314], ["Ga", "6c", 0, 0, 0.134], ["Ga", "6c", 0, 0, 0.4045]], "relaxed_in": "r²SCAN", "starting_structure": "a calculated one from the Alexandria database"}, "values": {"mean_charges_e": {"La": 1.5, "Rh": -0.69, "Pd": -0.8, "Ga": 0.2}, "charges_of_unlike_sites_e": {"Ga1": 0.55, "Ga2": -0.14}, "mean_basin_volumes_Å3": {"La": 23.8, "Rh": 16.7, "Pd": 19.9, "Ga": 15.6}}, "ground_state": {"method": "r²SCAN", "program": "our DFT code", "energy_above_hull_meV_per_atom": 71, "magnetic_order": "none"}, "run_times": {"this_property": ["Our DFT code, r²SCAN single point with Bader charges (8 atoms, 722 k-points): 22 s on 4 vCPUs (AMD EPYC)."]}}